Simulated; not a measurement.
{"formula": "K3LiNp2S6", "space_group": "C2/m", "property": "magnetic ordering temperature, exchange couplings and magnons", "method": {"name": "r²SCAN linear response, with a classical Monte Carlo", "program": "The DFT code and UppASD 6.0.2", "known_error": "Our tests had too few crystals with such spins to give its error."}, "notes": ["These values belong to the calculated collinear order, which may well not be the real one, and another order would have others.", "The spins are turned slightly, with all the electrons free to relax, and the energy is mapped on E = −Σ J e·e over pairs of unit vectors, so a positive J favours parallel spins.", "The response is on a k-mesh of 36 points, with 252 empty bands and a smearing of 0.05 eV.", "The Curie–Weiss temperature is much rougher than an ordering temperature, and can have the wrong sign where couplings compete.", "With the same couplings, quantum spins S would have mean-field and Curie–Weiss temperatures (S + 1)/S times as large as these classical ones.", "The remaining notes are on the crystal's structure and ground state.", "A partly filled 5f shell has several states in r²SCAN, and a calculation can end in one that is up to 0.1 eV per atom above the lowest, with another gap and another ranking of the magnetic orders.", "The ground state's moments on neptunium are the spins alone, without the orbital moments that spin–orbit coupling brings. The real moments on neptunium, and their order, may be quite different, or they may vanish.", "r²SCAN puts the filled 5f levels of neptunium too high and the empty ones too low, so the real gap may be much wider than r²SCAN's.", "With spin–orbit coupling a gap in r²SCAN+rVV10 is usually too narrow, so it needn't be nearer the real one than the gap without.", "r²SCAN+rVV10 can choose the wrong magnetic order, or give one to a crystal that really has none."], "caution": "Some of these results are doubtful; see the notes after them.", "values": {"neel_temperature_K": null}, "structure": {"cell": {"a": 6.981, "b": 12.101, "c": 7.578, "beta": 107.7}, "sites": [["K", "2a", 0, 0, 0], ["K", "4g", 0, 0.341, 0], ["Li", "2d", 0, 0.5, 0.5], ["Np", "4h", 0, 0.1672, 0.5], ["S", "4i", 0.2211, 0, 0.6996], ["S", "8j", 0.2418, 0.3259, 0.704]], "relaxed_in": "r²SCAN+rVV10", "starting_structure": "a calculated one from the Alexandria database"}, "ground_state": {"method": "r²SCAN+rVV10", "program": "dft", "energy_above_hull_meV_per_atom": 1, "magnetic_order": "antiferromagnetic"}, "notes_on_the_results": {"notes": ["Because of the f moments of Np, none of the figures below is given as a value.", "In this calculation it is an insulator. Its spins are Np 2.99 μB, with what they induce around them. Spin–orbit coupling is left out, and the functional describes the f moments of Np badly, so what follows may be far from the truth.", "The chief couplings in meV, each with the first atom's number of such neighbours and how their spins lie: Np–Np +4.14 (2 at 4.02 Å, half opposed), +3.86 (1 at 4.05 Å, parallel), +0.13 (6 at 6.98 Å, 67% opposed).", "All of one atom's couplings add up to: Np +3.45 meV. In such a sum each counts as positive where it favours this order. The model fades them out between 7 and 14 Å, and each sum is of the faded ones, though the chief couplings are given whole. Pairs that the crystal's symmetry relates have different couplings in this order, which no Heisenberg model on a rigid lattice would give. The couplings are therefore averaged, and then add up to: Np +3.60 meV. In the model, parallel spins lie 4.7 meV per spin below this order, with the structure held.", "Cooled in UppASD, the model ends in another collinear order, 4.7 meV per spin below this order. That gain is 72.2% of the cooled state's energy. In that state the Np–Np pairs at 4.02 Å that are opposed in this order have a mean cosine of +1.00, and the Np–Np pairs at 6.98 Å that are opposed in this order have a mean cosine of +1.00. That is for the averaged couplings. With those that were calculated, a small turn lowers this order's energy markedly, so a canted state or another order may lie lower.", "In a classical Monte Carlo (UppASD) the cooled state orders at 21 K, against 50 K in mean field. That state isn't the collinear order that was calculated. Couplings from small turns may not hold so far from the calculated order, so they suggest only that turning some spins would lower it. In one direction its order has next to no stiffness, since its layers or chains are hardly coupled or since couplings cancel, and a lone layer or chain of such spins never quite orders. So the Monte Carlo's figure is only an estimate: the temperature at which the order spreads across the finite sample that was simulated, or across one of its layers. Whether and where the real crystal orders would depend on its anisotropy and on quantum fluctuations, which are left out. The Curie–Weiss temperature is +50 K for these classical spins.", "In our tests this response put near neighbours' couplings up to about 4 meV too far in favour of the order that it started from. With couplings as weak as these, that can decide whether the order is stable, and raise its temperature and its magnons' energies and speeds."]}, "run_times": {"this_property": ["r²SCAN single point (24 atoms, 32 k-points, spin-polarised, light settings): 2.4 min on 16 vCPUs (AMD EPYC).", "r²SCAN single point with exchange couplings (24 atoms, 36 k-points, spin-polarised): 5.4 min on 32 vCPUs (AMD EPYC).", "UppASD, classical Heisenberg Monte Carlo temperature scan with the model's ground state (4 spins and 140 couplings per cell, supercells of some thousands of spins): 82 s on 16 vCPUs (AMD EPYC).", "Together these used 3.9 vCPU-hours."]}}